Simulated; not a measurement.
{"formula": "Tl2AgInF6", "space_group": "Fm-3m", "property": "relaxed structure and formation energy", "method": {"name": "r²SCAN", "program": "our DFT code", "known_error": "On oxides and halides in our tests, it missed measured formation enthalpies by 0.07 eV per atom and volumes by 1% on average. Its competing phases and elements may have used any of our builds. Put on one zero, their energies agreed within 0.13 meV per atom in nine of ten, but about one magnetic run in fifty ended in another state."}, "notes": ["A learned potential took the relaxation's first steps, and DFT finished it. No distortion of lower symmetry was looked for, except any that an order of spins or orbitals brings, so the crystal may be unstable against one.", "The values with spin–orbit coupling rest on a further run, with no atom moved. All the others leave it out. In our tests on six compounds, our DFT code and VASP differed by 0.01 eV per atom on average in the coupling's effect on the formation energy.", "The hull is built from a list of measured and predicted phases of these elements, in the same method. Most of those were relaxed by a learned potential and then loosely by DFT, which in a few left the potential's cell as it was.", "In our tests the cohesive energies of 22 transition metals missed by 0.4 eV per atom on average, and a compound carries its elements' errors in proportion.", "Without spin–orbit coupling, which lowers free atoms of Tl, Pb, Bi and Po, the cohesive energy is too high.", "r²SCAN puts Cu's and Ag's filled d levels too high, so such a compound's gap is typically 1 to 2 eV too narrow, and can close.", "With spin–orbit coupling a gap in r²SCAN is usually too narrow, so it needn't be nearer the real one than the gap without."], "values": {"formation_energy_eV_per_atom": -2.149, "energy_above_hull_meV_per_atom": 15, "cohesive_energy_eV_per_atom": 3.62, "band_gap_eV": 2.61, "gap_is_direct": true, "least_direct_gap_eV": 2.61, "density_g_per_cm3": 7.05, "volume_Å3_per_atom": 17.57, "magnetic_order": "none", "formation_energy_with_spin_orbit_eV_per_atom": -2.106, "band_gap_with_spin_orbit_eV": 2.4, "least_direct_gap_with_spin_orbit_eV": 2.4, "dimensions_of_bonding": 3, "is_polar": false, "nearest_neighbours_Å": {"In–F": 2.07, "Ag–F": 2.37, "Tl–F": 3.15}, "neighbours": {"Tl": "12 F at 3.15 Å [TlF₁₂ cuboctahedron]", "Ag": "6 F at 2.37 Å [AgF₆ octahedron]", "In": "6 F at 2.07 Å [InF₆ octahedron]", "F": "1 In at 2.07 Å, 1 Ag at 2.37 Å (In–F–Ag 180°) and 4 Tl at 3.15 Å"}, "shortest_distances_of_other_pairs_Å": {"Tl–Ag": 3.85, "Tl–In": 3.85}, "lowest_mixture_of_other_formulas": [{"formula": "TlInF4", "space_group": "C2/c", "share_of_atoms": 0.45, "formation_energy_eV_per_atom": -2.555, "structure_is_by_analogy": true}, {"formula": "Tl3F5", "space_group": "Pnma", "share_of_atoms": 0.2, "formation_energy_eV_per_atom": -2.007, "structure_is_from": "Alexandria"}, {"formula": "Tl2InF5", "space_group": "C2/c", "share_of_atoms": 0.2, "formation_energy_eV_per_atom": -2.404, "structure_is_by_analogy": true}, {"formula": "Ag2F", "space_group": "P-3m1", "share_of_atoms": 0.15, "formation_energy_eV_per_atom": -0.847, "structure_is_from": "the Materials Project"}], "energy_above_that_mixture_meV_per_atom": 10}, "structure": {"cell": {"a": 8.891}, "sites": [["Tl", "8c", 0.25, 0.25, 0.25], ["Ag", "4a", 0, 0, 0], ["In", "4b", 0.5, 0.5, 0.5], ["F", "24e", 0.267, 0, 0]], "relaxed_in": "r²SCAN", "before_relaxation": {"source": "a calculated one from the Alexandria database", "space_group": "Fm-3m", "cell": {"a": 9.061}, "sites": [["Tl", "8c", 0.25, 0.25, 0.25], ["Ag", "4a", 0, 0, 0], ["In", "4b", 0.5, 0.5, 0.5], ["F", "24e", 0.2676, 0, 0]]}}, "notes_on_the_results": {"notes": ["Through its 12 F, Tl shares faces with 6 Tl, 4 Ag and 4 In, and corners with 12 Tl. Through its 6 F, Ag shares faces with 8 Tl, and corners with 6 In. Through its 6 F, In shares faces with 8 Tl, and corners with 6 Ag.", "The formation energy is relative to hcp Tl, fcc Ag, tetragonal In and F₂ molecules.", "The crystal lies 15 meV per atom above another structure of this formula, one from OQMD in space group R-3. That structure has a formation energy of −2.164 eV per atom and 17.2 Å³ per atom, and is listed with 10 atoms in its primitive cell. On its own mesh of k-points, that structure's gap is 3.3 eV in r²SCAN.", "No moments survive from a start with parallel spins.", "The band gap is direct, at X."]}, "run_times": {"relaxation_and_ground_state": ["The learned potential PET-MAD, first guess at the structure, which DFT may not use (10 atoms): 15 s on 4 vCPUs (AMD EPYC).", "Our DFT code, r²SCAN single point, 2 runs (10 atoms, 4×4×4 k-mesh): 7 s and 13 s (spin-polarised) on 4 vCPUs (Intel Xeon).", "Our DFT code, r²SCAN relaxation, 2 runs (10 atoms): 9 s (4×4×4 k-mesh, 4 steps) and 11 s (6×6×6 k-mesh, 2 steps) on 4 vCPUs (Intel Xeon).", "Our DFT code, r²SCAN single point with band energies, 3 runs (10 atoms, 4×4×4 k-mesh): from 6 s (bands at 6 k-points) to 8 s (bands at 11 k-points) on 4 vCPUs (Intel Xeon), summing to 22 s.", "Our DFT code, r²SCAN+SOC single point with band energies (10 atoms, 4×4×4 k-mesh, bands at 7 k-points): 14 s on 4 vCPUs (Intel Xeon).", "Our DFT code, r²SCAN+SOC single point with band energies (10 atoms, 4×4×4 k-mesh, with a search for the band edges over many further k-points): 8 s on 16 vCPUs (Intel Xeon).", "Together these used 8.2 vCPU-minutes."]}}